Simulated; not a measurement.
{"formula": "MnSn2S4", "space_group": "Imma", "property": "plasma frequency and Fermi velocity", "method": {"name": "r²SCAN", "program": "The DFT code and BoltzTraP2 26.3.1", "known_error": "In our tests on 28 metals, its plasma frequencies missed the measured ones by 13% in the median and were mostly too high, most of all in the magnets Fe and FeSn, at 1.7 and 2.6 times the measured."}, "notes": ["BoltzTraP2 interpolated the bands from 115 irreducible k-points. The sums over the Fermi surface are at 300 K, without spin–orbit coupling. The plasma frequency is Drude's, unscreened. All electrons are taken to have one mean free path λ, which isn't calculated. Correlations that make electrons heavier are left out.", "These are the figures of the magnetic order that is given, and can change much with that order.", "The remaining notes are on the crystal's structure and ground state.", "Without a U, r²SCAN can turn an insulating sulfide or selenide with moments into a metal, as r²SCAN did GaV₄S₈ in our tests, though most such metals had no gap in HSE06 either.", "r²SCAN can give a metal moments that are too large, or that the real one lacks, and can choose the wrong order."], "structure": {"cell": {"a": 7.44, "b": 8.644, "c": 9.772}, "sites": [["Mn", "4c", 0.25, 0.25, 0.25], ["Sn", "4a", 0, 0, 0], ["Sn", "4e", 0, 0.25, 0.6846], ["S", "8h", 0, 0.0585, 0.2609], ["S", "8i", 0.2274, 0.25, -0.0144]], "relaxed_in": "r²SCAN", "starting_structure": "a calculated one from the Alexandria database"}, "values": {"plasma_frequency_eV": 2.56, "rms_fermi_velocity_1e5_m_per_s": 3.94, "resistivity_times_mean_free_path_1e-16_ohm_m2": 32.4, "lowest_plasma_frequency_eV": 1.98, "highest_plasma_frequency_eV": 3.29, "resistivity_times_mean_free_path_along_best_axis_1e-16_ohm_m2": 21.2, "resistivity_times_mean_free_path_along_worst_axis_1e-16_ohm_m2": 46.8, "spin_polarisation_of_current_percent": 36}, "ground_state": {"method": "r²SCAN", "program": "dft", "energy_above_hull_meV_per_atom": 112, "magnetic_order": "ferromagnetic"}, "notes_on_the_results": {"notes": ["The plasma frequency is 3.29 eV along b, 2.23 along c and 1.98 along a, with a root mean square of 2.56.", "The resistivity times λ is 21.2 × 10⁻¹⁶ Ω m² along b, 41.4 along c and 46.8 along a, with a harmonic mean of 32.4.", "The mean plasma frequency is 2.12 eV for the majority spin and 1.45 eV for the minority spin, which add in squares. In these sums the two spins have 0.24 and 0.12 states per eV and atom, with root-mean-square velocities of 4.01 and 3.79 × 10⁵ m/s. With one relaxation time, the current's spin polarisation is 36%, in favour of the majority spin."]}, "run_times": {"this_property": ["r²SCAN single point with band energies, 3 runs (14 atoms, 384 k-points, spin-polarised): from 23 s (bands at 51 k-points) to 57 s (bands at 320 k-points) on 16 vCPUs (AMD EPYC), summing to 1.9 min.", "BoltzTraP2, band interpolation and Boltzmann transport, 2 runs (14 atoms, 8 bands): 3 s (115 irreducible k-points) and 4 s (51 irreducible k-points) on 4 vCPUs (AMD EPYC).", "Together these used 31 vCPU-minutes."]}}